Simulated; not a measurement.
{"material": "amorphous La₂Si₂O₇", "defect": "O vacancy", "method": "These results are calculated by density functional theory, in the hybrid HSE06 unless a key names another functional. The film is modelled by 6 periodic cells, with no surface, which were chosen from 8 for a low energy, a wide gap and few dangling bonds. First the learned potential PET-MAD-S 1.6 quenched them from the melt at about 70 K/ps, with springs to keep hot anions from pairing. r²SCAN then aged each by keeping whichever of over 100 local disturbances lowered it, and r²SCAN+rVV10 relaxed it to zero stress. Plain r²SCAN then relaxed its atoms once more. Each site is a random O atom of a cell. The film only relaxes about the defect, and isn't melted or annealed with it. The search can move the defect by a bond or more, and to another place at each charge. Our plane-wave PAW DFT code relaxed each charge at fixed volume and spin, first in r²SCAN (500 eV) from distorted starts and from the neighbouring charges' structures, and then in HSE06 (450 eV) from the best of those, at Γ. Spin–orbit coupling and zero-point motion are left out. Charged cells have Kumagai and Oba's correction, and vertical levels that of Gake et al., both in our own code, with the film's dielectric constants from perturbation theory in r²SCAN, at Γ in one to three of its cells.", "known_error": "In our tests, mostly on vacancies, H and main-group guests in oxides and nitrides, a site's thermodynamic level in HSE06 moved by 0.05 eV in VASP at the same structures (root mean square), by 0.2 in a cell four times as large, and by 0.2 with 60% more starts, which moved a mean of six sites by 0.1. Most hardly moved, and a few by 1 eV or more. Those starts moved HSE06's vertical levels by 0.4 eV, and formation energies in both HSE06 and r²SCAN by 0.2, apart from two sites in Si₃N₄. Where we compared them, HSE06's gaps of such cells lay from about 1.5 eV under measured ones (SiO₂ and AlN) to about 1 over (Nb₂O₅), so whether a level near an edge is in a real film's gap isn't settled.", "check_against_measurements": "In HSE06, eleven vertical levels in amorphous oxides were 0.9 eV from measured absorption, photoemission and detrapping energies (root mean square), which misses our bar of 0.6, though an absorption also has the attraction that these leave out. The error in a change was 1.2 eV, against 2.1 for predicting none. HSE06's thermodynamic levels in two silicate glasses failed against redox potentials in melts: under 80% of pairs were in order, and changes were worse than predicting none. A melt compensates each charge and these cells don't, and the errors follow the defect's charge, by about 1 eV for each unit.", "definitions": "A level is the Fermi level at which two relaxed charges are equal in energy, whatever barrier lies between them. A vertical level keeps the atoms of its first charge, and has no attraction between electron and hole. Each method's edges are its own highest filled and lowest empty levels of the same cell with nothing added. They can be tail states, and they and the film's own traps can lie on the miscoordinated atoms that a fast quench leaves. U is the level at which a charge gains an electron less that at which it loses one. It is given only at sites where every carrier is on or beside the defect, so its mean needn't be the difference of the mean levels. A carrier counts as spread if under about half of it lies in a sphere of 15 atoms' volume. So small a cell can't hold a shallow, hydrogen-like state. A state with no unpaired electron is spin-restricted. Each method has its own state of each charge, which is the lowest that it found, except that one with a spread carrier has to be 0.7 eV lower to count, and one with a carrier trapped elsewhere 0.5 eV. Charges that weren't tried can be lower, as the film itself can trap further carriers. A bond is any contact within 0.45 Å of the covalent radii's sum that no third atom bridges at over 80°. Formation energies have the Fermi level at the method's own valence edge, and exchange atoms with O₂ molecules. They leave out what the glass itself gained, where undoing the defect shows a gain. That as first relaxed is of the vacancy where it was made, with no search. An atom's spin or share is that in its Voronoi cell.", "charges_tried": ["+2", "+1", "0", "−1", "−2"], "site": "6 of 6", "place_angstrom": [11.27, 1.8, 1.48], "bonds_of_the_O_that_was_there_in_r2scan": "Si at 1.64, La at 2.54, La at 2.54, La at 2.63 Å", "the_host_cells_atoms_by_number_of_bonds_in_r2scan": {"La": {"6": 3, "7": 9, "8": 8}, "O": {"2": 5, "3": 45, "4": 20}, "Si": {"4": 20}}, "structure_before_relaxing_made_from_the_r2scan_host": {"lattice_angstrom": [[11.977, -0.311, 0.285], [-0.309, 11.547, -0.32], [0.277, -0.315, 11.584]], "positions_angstrom": {"La1": [6.48, 7.74, 9.42], "La2": [6.66, 2.02, 5.07], "La3": [6.73, 9.96, 1.28], "La4": [5.47, 8.17, 4.59], "La5": [9.79, 0.38, -0.18], "La6": [0.75, 9.2, 0.28], "La7": [9.28, 1.43, 8.03], "La8": [9.36, 7.27, 3.29], "La9": [0.95, -0.21, 9.03], "La10": [10.35, 4.17, 1.32], "La11": [0.18, 10.12, 3.99], "La12": [3.38, 5.8, 7.99], "La13": [4.55, 1.27, 8.06], "La14": [1.19, 6.81, 2.99], "La15": [9.71, 8.81, 7.21], "La16": [10.14, 1.26, 3.69], "La17": [2.3, 3.26, 2.92], "La18": [10.43, 4.46, 5.61], "La19": [10.85, 5.68, 9.47], "La20": [4.13, 1.22, 0.53], "O21": [10.9, 0.72, 9.35], "O22": [4.3, 6.11, 5.93], "O23": [7.11, 6.42, 4.7], "O24": [6.88, 0.84, 7.22], "O25": [5.88, 3.31, 6.88], "O26": [1.76, 9.28, 9.64], "O27": [8.2, 0.31, 10.0], "O28": [4.76, 9.42, 2.6], "O29": [12.27, -0.19, 2.82], "O30": [6.24, 9.87, 10.7], "O31": [9.47, 3.77, 10.65], "O32": [1.03, 2.46, 6.84], "O33": [11.06, 7.54, 11.03], "O34": [10.6, 5.21, 3.43], "O35": [10.61, 9.65, 9.42], "O36": [6.36, 10.16, 8.28], "O37": [7.37, 7.7, 7.06], "O38": [9.0, 10.79, 2.36], "O39": [4.6, 4.47, 3.8], "O40": [3.07, 10.6, 7.9], "O41": [2.05, 1.42, 4.75], "O42": [12.03, 2.73, 4.66], "O43": [4.12, 8.09, 8.87], "O44": [1.0, 4.77, 1.53], "O45": [1.9, 1.77, 1.2], "O46": [6.54, 0.85, 1.4], "O47": [1.96, 8.95, 2.43], "O48": [4.11, 1.54, 3.18], "O49": [1.06, 5.03, 7.97], "O50": [8.48, 10.72, 6.93], "O51": [2.17, 5.01, 4.57], "O52": [11.52, 7.1, 7.72], "O53": [6.55, 3.22, 2.64], "O54": [7.26, 5.24, 10.86], "O55": [7.47, 9.0, 3.43], "O56": [9.02, 2.71, 5.3], "O57": [3.42, 3.42, 8.47], "O58": [4.2, 3.59, 1.38], "O59": [4.5, 0.99, 5.71], "O60": [8.79, 9.69, -0.13], "O61": [8.8, 2.25, 1.72], "O62": [9.44, 6.7, 5.76], "O63": [9.03, 7.57, 9.39], "O64": [5.59, 0.6, 10.04], "O65": [7.43, 3.43, 8.99], "O66": [1.95, 6.67, 11.94], "O67": [12.51, -0.58, 11.76], "O68": [2.17, 8.09, 7.31], "O69": [0.2, 9.83, 6.65], "O70": [2.98, 1.52, 10.12], "O71": [0.68, 7.87, 5.06], "O72": [5.75, 5.52, 8.5], "O73": [10.85, 3.44, 7.93], "O74": [9.69, 9.52, 4.64], "O75": [3.6, 6.93, 3.56], "O76": [2.86, 10.77, 3.8], "O77": [0.92, 2.81, 9.33], "O78": [5.92, 5.64, 1.75], "O79": [5.99, 10.03, 5.71], "O80": [2.6, 4.29, 10.76], "O81": [3.07, 10.71, 0.98], "O82": [12.04, 4.78, 11.23], "O83": [7.89, 5.05, 6.98], "O84": [8.52, 6.01, 1.39], "O85": [11.41, 8.09, 2.69], "O86": [8.15, 0.09, 4.7], "O87": [11.52, 0.4, 5.7], "O88": [6.63, 7.78, 0.38], "O89": [7.19, 2.75, 11.6], "Si90": [0.62, 1.9, 5.38], "Si91": [2.9, 9.1, 8.48], "Si92": [7.22, 2.29, 1.43], "Si93": [6.64, 4.35, 7.83], "Si94": [7.87, 3.77, 10.53], "Si95": [0.68, 8.25, 6.63], "Si96": [6.78, -0.47, 9.98], "Si97": [7.84, 6.48, 6.12], "Si98": [3.25, 9.93, 2.38], "Si99": [8.46, 10.24, 3.81], "Si100": [5.3, 4.27, 2.32], "Si101": [7.05, 6.28, 0.76], "Si102": [0.5, 1.01, 1.19], "Si103": [1.53, 5.15, 11.66], "Si104": [9.93, 8.52, 10.4], "Si105": [0.46, 3.54, 7.94], "Si106": [3.66, 5.65, 4.53], "Si107": [6.85, 10.77, 6.81], "Si108": [3.55, 0.76, 4.46], "Si109": [2.51, 3.01, 9.75]}}, "gap_in_hse06_ev": 5.77, "gap_in_r2scan_ev": 4.46, "levels": [{"charges": "+2/+1", "above_valence_edge_in_hse06_ev": 4.91, "below_conduction_edge_in_hse06_ev": 0.86, "above_valence_edge_in_r2scan_ev": 4.02}, {"charges": "+1/0", "above_valence_edge_in_hse06_ev": 3.72, "below_conduction_edge_in_hse06_ev": 2.05, "above_valence_edge_in_r2scan_ev": 2.94}, {"charges": "0/−1", "above_valence_edge_in_hse06_ev": 5.18, "below_conduction_edge_in_hse06_ev": 0.59, "above_valence_edge_in_r2scan_ev": 4.37}, {"charges": "−1/−2", "above_valence_edge_in_hse06_ev": 5.48, "below_conduction_edge_in_hse06_ev": 0.29, "above_valence_edge_in_r2scan_ev": 4.64}, {"charges": "+2/0", "above_valence_edge_in_hse06_ev": 4.31, "below_conduction_edge_in_hse06_ev": 1.45, "above_valence_edge_in_r2scan_ev": 3.48}], "vertical_levels": [{"from_charge": "+1", "to_charge": "+2", "above_valence_edge_in_hse06_ev": 3.82, "below_conduction_edge_in_hse06_ev": 1.95}, {"from_charge": "+1", "to_charge": "0", "above_valence_edge_in_hse06_ev": 6.16, "below_conduction_edge_in_hse06_ev": -0.4, "notes_on_hse06": ["Here it lies within the conduction band."]}, {"from_charge": "0", "to_charge": "+1", "above_valence_edge_in_hse06_ev": 1.7, "below_conduction_edge_in_hse06_ev": 4.07}, {"from_charge": "−1", "to_charge": "0", "above_valence_edge_in_hse06_ev": 3.62, "below_conduction_edge_in_hse06_ev": 2.15}, {"from_charge": "−2", "to_charge": "−1", "above_valence_edge_in_hse06_ev": 4.6, "below_conduction_edge_in_hse06_ev": 1.16}], "u_by_charge_in_hse06_ev": {"+1": -1.19, "0": 1.46, "−1": 0.3}, "neutral_formation_energy_as_first_relaxed_in_hse06_ev": 5.97, "neutral_formation_energy_as_first_relaxed_in_r2scan_ev": 6.15, "gained_by_the_glass_itself_in_hse06_ev": 0.03, "gained_by_the_glass_itself_in_r2scan_ev": 0.08, "states_in_hse06": [{"charge": "+2", "unpaired_electrons": 0, "lowest_of_the_charges_tried_at_fermi_levels": "below 4.31 eV", "formation_energy_in_hse06_ev": -3.05, "formation_energy_in_r2scan_ev": -1.22, "correction_included_in_hse06_ev": 0.25, "O_atoms_that_moved_over_1.2_angstrom_and_may_have_moved_the_defect": 5, "unpaired_electrons_tried_in_either_method": [0], "starts": {"HSE06": 1, "r²SCAN": 13}, "largest_force_ev_per_angstrom": 0.04, "relaxed_positions_of_atoms_that_moved_over_0.15_angstrom": {"La2": [6.85, 2.13, 5.16], "La4": [5.6, 8.15, 4.39], "La5": [9.8, 0.51, -0.35], "La6": [0.69, 9.3, 0.11], "La7": [9.28, 1.58, 7.92], "La8": [9.42, 7.06, 3.47], "La9": [0.77, -0.31, 8.75], "La11": [0.05, 10.05, 3.86], "La13": [4.62, 1.0, 7.89], "La14": [1.3, 6.93, 2.77], "La15": [9.59, 8.68, 7.26], "La16": [10.28, 1.41, 3.86], "La18": [11.52, 4.92, 5.77], "La19": [10.58, 5.68, 9.57], "La20": [4.36, 1.38, 0.43], "O22": [4.17, 6.01, 5.96], "O23": [7.24, 6.49, 4.72], "O24": [6.95, 0.74, 7.12], "O25": [5.55, 3.12, 7.14], "O29": [11.19, 2.03, 1.05], "O30": [6.45, 9.78, 10.61], "O32": [0.96, 1.99, 7.12], "O34": [10.87, 5.15, 3.52], "O36": [6.51, 10.07, 8.17], "O37": [7.49, 7.37, 7.26], "O38": [10.12, 10.69, 2.92], "O39": [4.46, 4.5, 3.77], "O40": [2.98, 10.57, 7.74], "O41": [2.35, 1.67, 4.98], "O42": [12.16, 2.74, 4.99], "O44": [1.05, 4.89, 1.39], "O45": [0.9, 1.21, 2.35], "O47": [1.94, 9.15, 2.22], "O48": [3.97, 1.63, 2.99], "O49": [1.54, 4.56, 7.6], "O50": [8.67, 10.76, 6.89], "O51": [2.03, 5.1, 4.41], "O52": [11.61, 6.82, 7.74], "O55": [7.85, 9.02, 3.08], "O56": [9.06, 2.33, 5.64], "O57": [3.61, 2.16, 9.73], "O59": [4.81, 0.89, 5.43], "O60": [8.91, 9.85, 0.04], "O61": [8.81, 2.38, 1.98], "O62": [9.49, 6.3, 5.96], "O63": [8.95, 7.63, 9.57], "O64": [5.57, 0.37, 9.95], "O66": [1.93, 6.83, 11.79], "O67": [12.59, -0.44, 11.69], "O69": [0.06, 9.62, 6.6], "O70": [2.12, 2.06, 11.82], "O71": [0.58, 7.59, 5.07], "O72": [5.6, 5.42, 8.62], "O73": [11.07, 3.54, 8.07], "O74": [9.64, 9.17, 4.87], "O76": [2.79, 10.91, 3.68], "O77": [1.01, 2.71, 9.51], "O79": [6.36, 9.82, 5.61], "O80": [2.58, 4.49, 10.59], "O81": [3.24, 10.93, 0.89], "O83": [7.5, 4.75, 6.81], "O86": [8.33, -0.01, 4.33], "O87": [11.84, 0.25, 5.52], "Si90": [0.82, 1.8, 5.5], "Si93": [6.41, 4.21, 7.92], "Si95": [0.64, 8.1, 6.61], "Si96": [6.87, -0.57, 9.87], "Si97": [7.87, 6.22, 6.18], "Si98": [3.25, 10.1, 2.28], "Si99": [8.82, 10.14, 3.8], "Si102": [0.56, 1.44, 0.81], "Si103": [1.5, 5.32, 11.53], "Si104": [9.88, 8.6, 10.52], "Si105": [0.61, 3.33, 8.04], "Si107": [7.05, 10.7, 6.73], "Si108": [3.65, 0.85, 4.34], "Si109": [2.37, 2.88, 10.38]}}, {"charge": "+1", "unpaired_electrons": 1, "carriers": "on or beside the defect", "formation_energy_in_hse06_ev": 1.86, "formation_energy_in_r2scan_ev": 2.8, "correction_included_in_hse06_ev": 0.0, "O_atoms_that_moved_over_1.2_angstrom_and_may_have_moved_the_defect": 5, "atoms_with_most_spin": [{"atom": "La10", "spin": 0.3, "from_where_the_vacancy_was_made_angstrom": 2.5, "bonds": "O at 2.40, O at 2.51, O at 2.51, O at 2.53, O at 2.64, O at 2.67, O at 2.72 Å"}, {"atom": "La16", "spin": 0.26, "from_where_the_vacancy_was_made_angstrom": 2.6, "bonds": "O at 2.38, O at 2.38, O at 2.56, O at 2.57, O at 2.57, O at 2.61, O at 2.83 Å"}], "unpaired_electrons_tried_in_either_method": [1], "starts": {"HSE06": 1, "r²SCAN": 29}, "largest_force_ev_per_angstrom": 0.01, "relaxed_positions_of_atoms_that_moved_over_0.15_angstrom": {"La2": [6.9, 2.04, 5.12], "La4": [5.59, 8.15, 4.43], "La5": [9.78, 0.49, -0.36], "La6": [0.68, 9.3, 0.12], "La7": [9.27, 1.61, 7.94], "La8": [9.43, 7.13, 3.45], "La9": [0.78, -0.3, 8.78], "La10": [10.44, 4.2, 1.45], "La11": [0.04, 10.1, 3.84], "La13": [4.62, 1.04, 7.89], "La14": [1.27, 6.96, 2.79], "La15": [9.61, 8.69, 7.27], "La16": [10.34, 1.49, 3.89], "La17": [2.11, 3.25, 2.87], "La18": [11.53, 4.98, 5.78], "La19": [10.59, 5.63, 9.63], "La20": [4.35, 1.4, 0.45], "O23": [7.24, 6.51, 4.73], "O25": [5.55, 3.15, 7.12], "O29": [11.19, 2.01, 0.82], "O30": [6.44, 9.78, 10.63], "O32": [1.02, 1.97, 7.19], "O34": [11.0, 5.4, 3.58], "O36": [6.5, 10.07, 8.19], "O37": [7.47, 7.43, 7.25], "O38": [10.09, 10.74, 2.92], "O39": [4.45, 4.51, 3.78], "O40": [3.0, 10.59, 7.76], "O41": [2.36, 1.67, 5.02], "O42": [12.2, 2.77, 5.11], "O44": [1.09, 4.92, 1.41], "O45": [0.82, 1.22, 2.33], "O47": [1.94, 9.17, 2.23], "O48": [3.92, 1.65, 2.98], "O49": [1.58, 4.54, 7.64], "O50": [8.65, 10.76, 6.92], "O51": [2.02, 5.14, 4.44], "O52": [11.64, 6.81, 7.75], "O55": [7.83, 9.07, 3.11], "O56": [9.06, 2.36, 5.69], "O57": [3.62, 2.18, 9.74], "O59": [4.81, 0.9, 5.42], "O60": [8.89, 9.82, 0.06], "O61": [8.8, 2.35, 1.97], "O62": [9.49, 6.36, 5.98], "O63": [8.95, 7.61, 9.58], "O64": [5.54, 0.37, 9.96], "O66": [1.95, 6.84, 11.8], "O67": [12.64, -0.48, 11.67], "O69": [0.06, 9.64, 6.66], "O70": [2.14, 2.06, 11.83], "O71": [0.59, 7.66, 5.08], "O72": [5.6, 5.43, 8.62], "O73": [11.1, 3.54, 8.1], "O74": [9.64, 9.24, 4.88], "O76": [2.79, 10.92, 3.68], "O77": [1.02, 2.73, 9.55], "O79": [6.33, 9.85, 5.64], "O80": [2.61, 4.5, 10.62], "O81": [3.27, 10.93, 0.91], "O83": [7.53, 4.8, 6.85], "O86": [8.28, 0.04, 4.35], "O87": [11.86, 0.27, 5.57], "Si90": [0.84, 1.81, 5.58], "Si93": [6.41, 4.23, 7.92], "Si97": [7.87, 6.26, 6.2], "Si98": [3.26, 10.11, 2.29], "Si99": [8.8, 10.21, 3.81], "Si102": [0.54, 1.45, 0.76], "Si103": [1.53, 5.33, 11.54], "Si104": [9.88, 8.58, 10.53], "Si105": [0.63, 3.33, 8.08], "Si107": [7.04, 10.71, 6.76], "Si108": [3.64, 0.87, 4.35], "Si109": [2.38, 2.9, 10.4]}}, {"charge": "0", "unpaired_electrons": 0, "carriers": "on or beside the defect", "lowest_of_the_charges_tried_at_fermi_levels": "above 4.31 eV and below 5.18 eV", "formation_energy_in_hse06_ev": 5.58, "formation_energy_in_r2scan_ev": 5.73, "O_atoms_that_moved_over_1.2_angstrom_and_may_have_moved_the_defect": 2, "shortest_new_or_shortened_unbridged_contacts_between_the_films_cations": ["La17–Si102 at 3.09 Å", "La20–Si102 at 3.39 Å"], "other_minima": [{"uncorrected_energy_over_this_in_hse06_ev": 0.42, "unpaired_electrons": 0}], "unpaired_electrons_tried_in_either_method": [0, 2], "starts": {"HSE06": 2, "r²SCAN": 37}, "largest_force_ev_per_angstrom": 0.027, "relaxed_positions_of_atoms_that_moved_over_0.15_angstrom": {"La4": [5.58, 8.08, 4.48], "La5": [9.9, 0.59, -0.29], "La6": [0.73, 9.4, 0.21], "La7": [9.2, 1.58, 7.93], "La8": [9.39, 7.08, 3.43], "La9": [0.86, -0.2, 8.88], "La10": [10.5, 4.13, 1.38], "La11": [-0.05, 10.14, 3.73], "La14": [1.24, 6.9, 2.78], "La16": [10.06, 1.36, 3.85], "La18": [11.5, 5.0, 5.79], "La19": [10.57, 5.76, 9.63], "O23": [7.25, 6.42, 4.77], "O24": [6.79, 0.72, 7.2], "O25": [5.84, 3.2, 6.97], "O29": [11.43, 1.84, 1.66], "O32": [0.84, 2.14, 6.99], "O34": [10.88, 5.19, 3.43], "O36": [6.49, 10.08, 8.28], "O37": [7.54, 7.52, 7.2], "O38": [9.78, 10.68, 2.9], "O42": [12.03, 2.76, 4.83], "O44": [1.11, 4.81, 1.34], "O45": [0.69, -0.16, 2.15], "O48": [3.94, 1.58, 3.08], "O49": [1.23, 4.82, 7.36], "O51": [2.06, 5.08, 4.4], "O52": [11.55, 6.95, 7.81], "O55": [7.66, 8.93, 3.19], "O56": [8.87, 2.29, 5.61], "O60": [8.88, 9.93, 0.03], "O62": [9.57, 6.45, 5.89], "O63": [8.96, 7.71, 9.58], "O66": [1.9, 6.81, 11.86], "O67": [12.56, -0.32, 11.54], "O69": [0.09, 9.7, 6.61], "O70": [3.08, 1.73, 10.22], "O71": [0.59, 7.55, 5.14], "O73": [10.89, 3.6, 7.97], "O74": [9.52, 9.2, 4.9], "O77": [0.98, 3.0, 9.34], "O79": [6.2, 9.81, 5.72], "O80": [2.64, 4.57, 10.53], "O81": [3.26, 10.74, 0.94], "O83": [7.81, 4.91, 7.03], "O86": [8.04, -0.07, 4.38], "O87": [11.56, 0.32, 5.51], "Si97": [7.97, 6.32, 6.21], "Si99": [8.6, 10.11, 3.87], "Si102": [0.79, 1.11, 1.09], "Si103": [1.54, 5.3, 11.51], "Si104": [9.89, 8.68, 10.52], "Si109": [2.58, 3.15, 9.69]}}, {"charge": "−1", "unpaired_electrons": 1, "carriers": "on or beside the defect", "lowest_of_the_charges_tried_at_fermi_levels": "above 5.18 eV and below 5.48 eV", "formation_energy_in_hse06_ev": 10.76, "formation_energy_in_r2scan_ev": 10.1, "correction_included_in_hse06_ev": 0.16, "O_atoms_that_moved_over_1.2_angstrom_and_may_have_moved_the_defect": 1, "atoms_with_most_spin": [{"atom": "La16", "spin": 0.28, "from_where_the_vacancy_was_made_angstrom": 2.6, "bonds": "O at 2.45, O at 2.48, O at 2.51, O at 2.54, O at 2.56, O at 2.62, O at 2.67 Å"}, {"atom": "La10", "spin": 0.18, "from_where_the_vacancy_was_made_angstrom": 2.5, "bonds": "O at 2.40, O at 2.44, O at 2.51, O at 2.60, O at 2.63, O at 2.66, O at 2.68 Å"}, {"atom": "La18", "spin": 0.17, "from_where_the_vacancy_was_made_angstrom": 4.8, "bonds": "O at 2.30, O at 2.36, O at 2.46, O at 2.49, O at 2.65, O at 2.96 Å"}], "unpaired_electrons_tried_in_either_method": [1], "starts": {"HSE06": 1, "r²SCAN": 49}, "largest_force_ev_per_angstrom": 0.035, "relaxed_positions_of_atoms_that_moved_over_0.15_angstrom": {"La18": [10.32, 4.37, 5.48], "O29": [11.27, 1.68, 1.59], "O34": [10.74, 5.43, 3.41], "O56": [8.95, 2.53, 5.62], "O61": [8.77, 2.16, 1.58], "O87": [11.62, 0.36, 5.56], "Si102": [0.48, 0.81, 1.4]}}, {"charge": "−2", "unpaired_electrons": 0, "carriers": "on or beside the defect", "lowest_of_the_charges_tried_at_fermi_levels": "above 5.48 eV", "formation_energy_in_hse06_ev": 16.23, "formation_energy_in_r2scan_ev": 14.74, "correction_included_in_hse06_ev": 0.57, "O_atoms_that_moved_over_1.2_angstrom_and_may_have_moved_the_defect": 1, "shortest_new_or_shortened_unbridged_contacts_between_the_films_cations": ["La11–Si102 at 3.61 Å"], "unpaired_electrons_tried_in_either_method": [0], "starts": {"HSE06": 1, "r²SCAN": 33}, "largest_force_ev_per_angstrom": 0.017, "relaxed_positions_of_atoms_that_moved_over_0.15_angstrom": {"La2": [6.85, 2.05, 5.17], "La10": [10.3, 4.09, 1.51], "La18": [10.3, 4.33, 5.44], "O29": [11.27, 1.66, 1.64], "O34": [10.81, 5.47, 3.42], "O36": [6.48, 10.1, 8.33], "O41": [2.21, 1.6, 4.8], "O46": [6.43, 0.82, 1.28], "O56": [9.06, 2.36, 5.92], "O61": [8.76, 2.11, 1.49], "O87": [11.73, 0.36, 5.57], "Si102": [0.49, 0.8, 1.42]}}]}